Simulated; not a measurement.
{"formula": "AgZnIn2", "space_group": "Amm2", "property": "optical response and colour of a metal", "method": {"name": "r²SCAN", "program": "dft", "known_error": "In our tests on 21 metals, its reflectance near 633 nm missed the measured one by 4 percentage points in the median, but by 19 to 28 in copper, TiN and AuAl₂, and in an earlier test by 38 in VN."}, "notes": ["The spectrum is that of independent particles, without local fields or spin–orbit coupling. The free electrons' damping isn't calculated, but taken as 0.1 eV. The transitions between bands are smeared by 0.1 eV, and their lifetimes, which would smooth peaks and dips, are left out.", "A reflectance is a flat surface's at normal incidence, and the colour is that of its mirror reflection in daylight. They and ε are means over polarisations. The film is free-standing and has that mean ε, and the sunlight is AM1.5G. The sphere is far smaller than the wavelength, and a value for a range is a mean over photon energy.", "r²SCAN puts the filled d bands of Ag too high, so any transitions from them begin too low, in a true metal by some tenths of an eV.", "The lowest plasmon is taken as the first energy at which ε₁ rises through zero with an ε₂ under 2, or under 5 if that zero is sharp. The strongest peak of energy loss can lie far higher. Over 8 eV ε₁ often grazes zero, so the plasmon can be many eV wide, and another zero could have counted. Its energy hasn't been tested against measurement."], "values": {"unscreened_plasma_energy_of_free_electrons_eV": 8.21, "least_unscreened_plasma_energy_over_polarisations_eV": 7.47, "polarisation_of_plasmon_and_onset": "along b", "lowest_plasmon_eV": 10.39, "interband_onset_eV": null, "reflectance_percent": {"450 nm": 84, "550 nm": 84, "633 nm": 84, "650 nm": 84}, "permittivity_at_633_nm": {"ε1": -34, "ε2": 22}, "interband_ε2": {"0.5 eV": 75, "0.75 eV": 71, "1 eV": 65, "1.25 eV": 48, "1.5 eV": 42, "2 eV": 19, "3 eV": 6.4, "5 eV": 1.5}, "plasmonic_quality_−ε1/ε2_at_633_nm": 1.6, "colour_CIELAB": {"L*": 93, "a*": 0, "b*": 0, "C*": 1}, "sunlight_absorbed_by_an_opaque_piece_percent": 16, "daylight_through_a_10_nm_film_percent": 15, "width_of_hyperbolic_range_eV": 0.0, "absorption_of_a_small_sphere_in_water_um2_per_um3": {"400 to 700 nm": 6.3, "700 to 1350 nm": 1.6}, "mean_interband_ε2_from_800_to_2500_nm": 60}, "structure": {"cell": {"a": 4.367, "b": 3.758, "c": 10.162}, "sites": [["Ag", "2a", 0, 0, 0], ["Zn", "2b", 0.5, 0, 0.153], ["In", "2a", 0, 0, 0.7233], ["In", "2b", 0.5, 0, 0.4244]], "relaxed_in": "r²SCAN", "starting_structure": "a calculated one from the Alexandria database"}, "ground_state": {"method": "r²SCAN", "program": "dft", "energy_above_hull_meV_per_atom": 65, "magnetic_order": "none"}, "notes_on_the_results": {"notes": ["The free electrons' plasma energy is 8.21 eV (8.2 along a, 8.9 along b and 7.5 along c). The plasmon is given for light polarised along b, where the crystal conducts best. With the transitions between bands, the lowest plasmon lies at 10.39 eV, where that polarisation's ε₁ rises through zero and ε₂, with the free electrons' part, is 0.77.", "Up to 8 eV, the mean ε₂ of the transitions between bands has a local peak of 77 at 0.6 eV. For light polarised along b, the ε₂ of the transitions between bands is already over 1 at 0.3 eV, the lowest energy that is looked at, so no onset is given. A clear window, in which it stays under 1 just above the plasmon, is looked for only where the plasmon lies under 5 eV.", "At 633 nm, depending on the polarisation, it reflects 82% along a, 88% along b and 83% along c, a contrast of 6 points.", "The absorption of a small sphere of it in water has no strong, clear peak between 0.5 and 5 eV, but rises to 236 μm² per μm³ by 5 eV. The sphere's plasmon needs ε₁ near −3.5 and a small ε₂."]}, "run_times": {"this_property": ["r²SCAN single point with independent-particle optics (4 atoms, 756 k-points, 378-point k-mesh for the optics, 55 bands, k·p interpolation between the k-points): 53 s on 4 vCPUs (AMD EPYC)."]}}